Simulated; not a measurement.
{"formula": "YSc2MgAu4", "space_group": "R-3m", "property": "Mössbauer parameters", "of": {"nucleus": "197Au"}, "method": {"name": "r²SCAN", "program": "dft", "known_error": "Those of linear gold(I) were 11 to 38% too small, and those of square-planar gold(III) up to 1.9 mm/s off, most of all where the measured one is near zero."}, "notes": ["Spin–orbit coupling is left out, which can move the gradients at and beside Au. In our tests it moved some heavy elements' by next to nothing, and Bi's in Bi₂Se₃ by over half.", "The line was fitted to shifts from −1.47 to +2.45 mm/s, so one outside that range may be further off."], "structure": {"cell": {"a": 4.743, "c": 24.624}, "sites": [["Y", "3a", 0, 0, 0], ["Sc", "6c", 0, 0, 0.2431], ["Mg", "3b", 0, 0, 0.5], ["Au", "6c", 0, 0, 0.1236], ["Au", "6c", 0, 0, 0.3881]], "relaxed_in": "r²SCAN", "starting_structure": "a calculated one from the Alexandria database"}, "values": {"sites": {"Au1": {"isomer_shift_mm_per_s": null, "quadrupole_splitting_mm_per_s": -0.25, "Vzz_1e21_V_per_m2": -2.35, "asymmetry": 0, "Vzz_axis": "along c (along its bonds to Sc and Y)"}, "Au2": {"isomer_shift_mm_per_s": null, "quadrupole_splitting_mm_per_s": -0.28, "Vzz_1e21_V_per_m2": -2.66, "asymmetry": 0, "Vzz_axis": "along c (towards a neighbouring Mg)"}}}, "ground_state": {"method": "r²SCAN", "program": "dft", "energy_above_hull_meV_per_atom": 31, "magnetic_order": "none"}, "notes_on_the_results": {"notes": ["The parameters are for atoms at rest. Velocities are for the γ ray of 77.3 keV. The splitting has the sign of eQVzz, for the ground level's tabulated quadrupole moment Q of +547 mb (Stone, IAEA, INDC(NDS)-0833, 2021). A site's number counts its element's sites in the structure's order.", "At Au1 the isomer shift comes out as +5.17 mm/s.", "At Au2 the isomer shift comes out as +6.17 mm/s.", "By Löwdin's projections in the DFT code, Au1's d orbitals hold 9.65 electrons, and dxy + dx²−y² − (dxz + dyz)/2 − dz² is +0.01, with z along the axis of Vzz; Au2's d orbitals hold 9.63 electrons, and dxy + dx²−y² − (dxz + dyz)/2 − dz² is −0.04, with z along the axis of Vzz. These counts move charge from anions to cations, so they compare only between sites with like neighbours, and to about 0.03 electron. A positive imbalance makes Vzz more positive, but uneven p orbitals, which aren't counted, often outweigh it.", "The isomer shift is against a source in Pt, from the density at the nucleus by a straight line that is fitted to the measured shifts of 12 sites. It misses those by nearly a fifth of their range, so the shift isn't given as a value."]}, "run_times": {"this_property": ["r²SCAN single point with electric field gradients (8 atoms, 2,916 k-points): 50 s on 4 vCPUs (Intel Xeon).", "r²SCAN single point with electric field gradients on a coarser k-mesh as a check (8 atoms, 1,323 k-points): 72 s on 4 vCPUs (Intel Xeon).", "r²SCAN single point (8 atoms, 578 k-points): 22 s on 4 vCPUs (AMD EPYC).", "Together these used 9.6 vCPU-minutes."]}}